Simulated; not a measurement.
{"series": "Loss of X from CdX2 as a radical, in the gas", "what_changes": "the ligand X", "about": "These values are gathered from the members' own records, and the series may have further members that aren't given here. A pair of members is compared in the methods that have both. The methods disagree on it if two put it in opposite orders, each by more than any stated margin, and it's otherwise too close to tell if one is within that margin. Signs are counted likewise. A percentage is null where the mean size is within the margin. Agreement between methods doesn't show that they're right.", "quantities": [{"quantity": "the reaction's enthalpy at 298 K, in kJ/mol", "methods_and_checks": ["Single points, in Gaussian bases, on PBE0-D3(BJ) structures, with shared vibrational and spin–orbit terms. CCSD(T) is in a triple-zeta basis, with MP2's correction to quadruple zeta. A member may never have been made. The check that follows covers only the members that are marked as within it. On 36 measured main-group bond enthalpies (nearly all to H, halogens or alkyls, and none of them to Ga or In), ωB97M-V is off by a mean of 10 kJ/mol (3.1%), and passes the marks that were set beforehand."], "members": [{"member": "CdH2 (X = H)", "note": "It's within the check.", "ωB97M-V": 308.3, "PBE0-D3(BJ)": 288.5, "r²SCAN-D4": 292.0, "ωB97M(2)": 300.8, "CCSD(T)": 303.3}, {"member": "CdMe2 (X = Me)", "note": "Bonds like this one missed the check: ωB97M-V puts the first bonds of ZnEt2, CdMe2 and HgMe2 15 to 26% over their measured values, and CCSD(T) is high too. ωB97M-V is 15% from this reaction's measured enthalpy, which is 234 kJ/mol by the data of Luo, Bond Dissociation Energies, CRC Handbook of Chemistry and Physics (2010), Tables 2 to 4. Either may be at fault.", "ωB97M-V": 270.3, "PBE0-D3(BJ)": 254.0, "r²SCAN-D4": 238.8, "ωB97M(2)": 266.8, "CCSD(T)": 263.6}, {"member": "CdEt2 (X = Et)", "note": "Bonds like this one missed the check: ωB97M-V puts the first bonds of ZnEt2, CdMe2 and HgMe2 15 to 26% over their measured values, and CCSD(T) is high too.", "ωB97M-V": 234.0, "PBE0-D3(BJ)": 214.9, "r²SCAN-D4": 199.2, "ωB97M(2)": 233.4, "CCSD(T)": 231.8}, {"member": "CdF2 (X = F)", "note": "It's within the check.", "ωB97M-V": 436.0, "PBE0-D3(BJ)": 416.7, "r²SCAN-D4": 428.6, "ωB97M(2)": 427.5, "CCSD(T)": 427.1}, {"member": "CdCl2 (X = Cl)", "note": "It's within the check.", "ωB97M-V": 388.5, "PBE0-D3(BJ)": 376.0, "r²SCAN-D4": 377.4, "ωB97M(2)": 378.9, "CCSD(T)": 374.1}, {"member": "CdBr2 (X = Br)", "note": "It's within the check.", "ωB97M-V": 332.4, "PBE0-D3(BJ)": 329.6, "r²SCAN-D4": 331.0, "ωB97M(2)": 335.3, "CCSD(T)": 331.1}, {"member": "CdI2 (X = I)", "note": "It's within the check.", "ωB97M-V": 275.8, "PBE0-D3(BJ)": 275.7, "r²SCAN-D4": 272.5, "ωB97M(2)": 283.0, "CCSD(T)": 276.8}, {"member": "Cd(NH2)2 (X = NH2, amido)", "ωB97M-V": 295.3, "PBE0-D3(BJ)": 276.7, "r²SCAN-D4": 267.4, "ωB97M(2)": 294.2, "CCSD(T)": 289.7}, {"member": "Cd(NMe2)2 (X = NMe2, dimethylamido)", "note": "CCSD(T) is unsure for Cd(NMe2), whose T1 diagnostic is 0.040.", "ωB97M-V": 220.7, "PBE0-D3(BJ)": 191.8, "r²SCAN-D4": 177.1, "ωB97M(2)": 224.8, "CCSD(T)": 218.9}, {"member": "Cd(NEtMe)2 (X = NEtMe, ethylmethylamido)", "note": "The DFT code warned of Cd(NEtMe) in CCSD(T) (reference not lowest), so that method's value is less sure.", "ωB97M-V": 232.0, "PBE0-D3(BJ)": 202.8, "r²SCAN-D4": 189.4, "ωB97M(2)": 236.1, "CCSD(T)": 227.6}, {"member": "Cd(NEt2)2 (X = NEt2, diethylamido)", "note": "CCSD(T) is unsure for Cd(NEt2), whose T1 diagnostic is 0.049. The DFT code warned of Cd(NEt2) in CCSD(T) (reference not lowest), so that method's value is less sure.", "ωB97M-V": 239.9, "PBE0-D3(BJ)": 214.2, "r²SCAN-D4": 201.0, "ωB97M(2)": 242.8, "CCSD(T)": 240.7}, {"member": "Cd(OH)2 (X = OH, hydroxo)", "ωB97M-V": 344.8, "PBE0-D3(BJ)": 327.2, "r²SCAN-D4": 329.2, "ωB97M(2)": 344.0, "CCSD(T)": 342.6}, {"member": "Cd(OMe)2 (X = OMe, methoxo)", "ωB97M-V": 271.2, "PBE0-D3(BJ)": 249.5, "r²SCAN-D4": 246.7, "ωB97M(2)": 274.4, "CCSD(T)": 278.7}, {"member": "Cd(OEt)2 (X = OEt, ethoxo)", "ωB97M-V": 279.6, "PBE0-D3(BJ)": 258.0, "r²SCAN-D4": 256.2, "ωB97M(2)": 283.2, "CCSD(T)": 288.7}, {"member": "Cd(OiPr)2 (X = OiPr, isopropoxo)", "ωB97M-V": 292.9, "PBE0-D3(BJ)": 271.9, "r²SCAN-D4": 270.1, "ωB97M(2)": 295.7, "CCSD(T)": 300.3}, {"member": "Cd(OtBu)2 (X = OtBu, tert-butoxo)", "ωB97M-V": 294.8, "PBE0-D3(BJ)": 273.3, "r²SCAN-D4": 271.3, "ωB97M(2)": 297.6, "CCSD(T)": 302.5}], "agreement": {"margin": 4.0, "all methods": {"on_each_member's_sign": {"agree": 16, "disagree": 0}, "on_each_pair's_order": {"agree": 104, "disagree": 4, "too_close_to_tell": 12}}, "PBE0-D3(BJ) against ωB97M-V": {"on_each_member's_sign": {"agree": 16, "disagree": 0}, "on_each_pair's_order": {"agree": 108, "disagree": 0, "too_close_to_tell": 12}, "mean_difference": -18.5, "mean_absolute_difference_as_percent_of_the_mean_size": 6.3, "mean_absolute_difference_in_changes_between_members_as_percent_of_their_mean_size": 13.1}, "r²SCAN-D4 against ωB97M-V": {"on_each_member's_sign": {"agree": 16, "disagree": 0}, "on_each_pair's_order": {"agree": 109, "disagree": 1, "too_close_to_tell": 10}, "mean_difference": -23.0, "mean_absolute_difference_as_percent_of_the_mean_size": 7.8, "mean_absolute_difference_in_changes_between_members_as_percent_of_their_mean_size": 24.2}, "ωB97M(2) against ωB97M-V": {"on_each_member's_sign": {"agree": 16, "disagree": 0}, "on_each_pair's_order": {"agree": 113, "disagree": 0, "too_close_to_tell": 7}, "mean_difference": 0.125, "mean_absolute_difference_as_percent_of_the_mean_size": 1.4, "mean_absolute_difference_in_changes_between_members_as_percent_of_their_mean_size": 8.6}, "CCSD(T) against ωB97M-V": {"on_each_member's_sign": {"agree": 16, "disagree": 0}, "on_each_pair's_order": {"agree": 110, "disagree": 0, "too_close_to_tell": 10}, "mean_difference": -1.19, "mean_absolute_difference_as_percent_of_the_mean_size": 1.8, "mean_absolute_difference_in_changes_between_members_as_percent_of_their_mean_size": 11.7}}}, {"quantity": "the length of the bond that breaks, in Å", "methods_and_checks": ["Relaxed in PBE0-D3(BJ), in the DFT code. On 33 measured gas-phase bond lengths, PBE0-D3(BJ) is off by a mean of 0.009 Å (0.5%), and passes the marks that were set beforehand."], "members": [{"member": "CdH2 (X = H)", "PBE0-D3(BJ)": 1.678}, {"member": "CdMe2 (X = Me)", "PBE0-D3(BJ)": 2.111}, {"member": "CdEt2 (X = Et)", "PBE0-D3(BJ)": 2.13}, {"member": "CdF2 (X = F)", "PBE0-D3(BJ)": 1.919}, {"member": "CdCl2 (X = Cl)", "PBE0-D3(BJ)": 2.262}, {"member": "CdBr2 (X = Br)", "PBE0-D3(BJ)": 2.394}, {"member": "CdI2 (X = I)", "PBE0-D3(BJ)": 2.579}, {"member": "Cd(NH2)2 (X = NH2, amido)", "PBE0-D3(BJ)": 2.005}, {"member": "Cd(NMe2)2 (X = NMe2, dimethylamido)", "PBE0-D3(BJ)": 1.996}, {"member": "Cd(NEtMe)2 (X = NEtMe, ethylmethylamido)", "PBE0-D3(BJ)": 2.0}, {"member": "Cd(NEt2)2 (X = NEt2, diethylamido)", "PBE0-D3(BJ)": 2.005}, {"member": "Cd(OH)2 (X = OH, hydroxo)", "PBE0-D3(BJ)": 1.958}, {"member": "Cd(OMe)2 (X = OMe, methoxo)", "PBE0-D3(BJ)": 1.959}, {"member": "Cd(OEt)2 (X = OEt, ethoxo)", "PBE0-D3(BJ)": 1.965}, {"member": "Cd(OiPr)2 (X = OiPr, isopropoxo)", "PBE0-D3(BJ)": 1.969}, {"member": "Cd(OtBu)2 (X = OtBu, tert-butoxo)", "PBE0-D3(BJ)": 1.966}]}]}